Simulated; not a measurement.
{"material": "amorphous Si₉₂P₈ oxide", "family": "silicate glasses and oxynitrides", "design": {"base": "Si", "second": "P", "second_percent": 8, "third": null, "third_percent": 0, "fourth": null, "fourth_percent": 0, "nitrogen": 0}, "nominal_atomic_percent": {"O": 67.11, "P": 2.63, "Si": 30.26}, "method": "One cell of this glass, which learned potentials quenched from the melt and DFT then relaxed. One cell's values scatter about the glass's. Springs kept the hot anions from pairing. So fast a quench leaves more disorder than a real glass has, and the composition may really crystallise or unmix. VASP then calculated the cells in r²SCAN+rVV10 at one k-point, without spin. A cell counts as relaxed if no force is over 0.15 eV/Å. A learned potential proposes how the ions follow a strain or a field, and directions in which it slides are pinned. That can leave one cell's modulus a fifth too high. The moduli are Voigt's averages, an upper bound. Neighbours are counted within 1.32 times the cation's usual distance to its three nearest anions, and their means are over the cations. The mean bond length averages each kind of bond's median. The formation energy is from the elements' crystals and molecules, whose runs had their own cutoff and k-meshes, with no correction. The electrons' responses are plain r²SCAN's. The spectrum is of independent electrons on a finer mesh, with the empty bands raised by HSE06's shift. Tauc's line is fitted where α is 30,000 to 200,000 per cm, and no gap is given where it ends well below the cells' lowest transitions. The index is at 633 nm, from ε∞ in a finite field, with that spectrum's dispersion.", "check_against_measurements": {"summary": "Against measurements on dense films and bulk glasses of oxides and oxynitrides, this method's mean error, and its root-mean-square error in a change, were: density 1% low and 5% (45 cases); Young's modulus 18% low and 21% (29 cases); index 1% high and 3% (34 cases); dielectric constant κ 3% low and 37% (76 cases); Tauc gap 13% low and 23% (31 cases, and 1 with no value). Over amorphous materials of all sorts, they were 1% high and 2% for 50 bond lengths, and 1% high and 13% for 53 coordination numbers. No formation energy or thermal conductivity was compared.", "properties": {"density": {"bar": "met", "least_change_taken_as_resolved": "12%"}, "Young's modulus": {"bar": "missed, with an error in a change of 21% (23% among films), against a bar of 11% and 64% for predicting no change", "least_change_taken_as_resolved": "26%"}, "refractive index": {"bar": "missed, with an error in a change of 4.1% among films, against a bar of 3.5% and 19% for predicting no change", "least_change_taken_as_resolved": "7%"}, "dielectric constant κ": {"bar": "missed, with an error in a change of 37% (45% among films), against a bar of 15% and 90% for predicting no change", "least_change_taken_as_resolved": "45%"}, "Tauc gap": {"bar": "missed, with an error in a change of 23%, against a bar of 9% and 39% for predicting no change", "least_change_taken_as_resolved": "26%"}, "mean bond length": {"bar": "missed, with an error in a change of 2.7% among films, against a bar of 2% and 22% for predicting no change", "least_change_taken_as_resolved": "4%"}, "mean coordination number": {"bar": "missed, with an error in a change of 13% (15% among films), against a bar of 10% and 69% for predicting no change", "least_change_taken_as_resolved": "17%"}}}, "atoms_in_the_cell": {"O": 67, "P": 2, "Si": 31}, "density_g_per_cm3": 2.243, "youngs_modulus_gpa": 54.558, "mean_coordination": 3.97, "mean_bond_length_angstrom": 1.62, "formation_energy_ev_per_atom": -2.876, "bulk_modulus_gpa": 37.404, "shear_modulus_gpa": 21.703, "failures": [], "structure_from_the_learned_potential": {"cubic_cell_side_angstrom": 11.423, "positions_angstrom": {"O": [[9.482, 2.01, 7.223], [10.694, 7.134, 6.255], [3.232, 7.063, 9.001], [3.646, 11.333, 10.119], [2.814, 2.014, 7.904], [3.466, 5.863, 4.473], [5.867, 11.373, 1.283], [4.549, 2.874, 0.729], [11.06, 8.376, 10.976], [8.378, 4.92, 0.94], [10.243, 9.883, 8.901], [6.261, 5.601, 5.504], [10.537, 8.798, 4.216], [0.137, 0.348, 7.192], [3.183, 4.956, 11.181], [1.067, 9.701, 2.788], [10.669, 10.857, 11.257], [5.311, 7.615, 4.485], [6.283, 11.147, 10.131], [7.179, 2.208, 8.491], [1.532, 8.036, 4.625], [5.779, 7.359, 9.535], [5.762, 5.21, 0.377], [8.339, 0.263, 0.484], [4.311, 6.99, 2.217], [11.355, 7.042, 8.759], [9.262, 9.327, 6.506], [8.382, 7.252, 5.148], [5.235, 11.033, 3.848], [1.055, 2.756, 9.797], [10.294, 4.02, 10.565], [4.747, 2.037, 3.296], [7.92, 8.778, 8.82], [3.819, 9.756, 2.15], [2.597, 10.936, 7.039], [0.787, 6.073, 11.039], [6.348, 7.964, 6.849], [9.506, 6.375, 10.497], [3.899, 1.208, 5.583], [7.747, 6.312, 7.728], [0.788, 9.062, 7.295], [0.513, 3.013, 7.265], [6.797, 2.083, 11.091], [1.498, 2.941, 4.015], [0.04, 1.071, 2.792], [1.325, 10.044, 9.834], [8.177, 11.228, 7.853], [3.532, 8.825, 10.822], [10.911, 1.834, 5.106], [6.84, 6.425, 2.495], [2.483, 4.55, 8.338], [6.227, 8.958, 2.406], [4.917, 0.488, 7.905], [4.231, 6.098, 6.863], [9.342, 1.226, 9.7], [4.738, 9.451, 8.673], [1.696, 6.566, 6.933], [3.907, 4.385, 2.573], [6.469, 3.773, 2.402], [5.215, 3.686, 9.757], [0.783, 10.44, 5.102], [10.692, 1.868, 0.354], [7.79, 4.295, 9.922], [1.962, 5.916, 2.001], [1.002, 3.78, 0.765], [2.731, 0.314, 3.328], [2.083, 10.839, 0.73]], "P": [[0.677, 9.14, 4.197], [0.432, 1.958, 3.873]], "Si": [[11.032, 6.91, 10.324], [5.694, 7.508, 2.9], [6.89, 5.102, 1.559], [4.618, 4.203, 11.197], [1.765, 5.198, 0.552], [2.649, 10.231, 10.761], [4.13, 0.786, 4.056], [7.236, 6.713, 6.186], [1.728, 3.115, 8.354], [2.921, 6.018, 7.796], [11.184, 9.78, 10.213], [9.698, 8.134, 5.5], [0.07, 3.072, 11.069], [8.97, 4.89, 10.846], [4.952, 10.968, 9.213], [4.94, 3.218, 2.274], [8.516, 1.311, 8.316], [1.079, 10.526, 6.721], [4.758, 6.309, 5.348], [3.55, 0.83, 7.108], [6.901, 7.608, 8.368], [5.336, 10.3, 2.398], [0.444, 7.472, 7.298], [2.402, 10.532, 2.276], [11.0, 1.811, 6.754], [8.897, 9.791, 8.019], [6.736, 3.075, 9.79], [4.312, 8.132, 9.543], [3.343, 5.85, 2.851], [6.788, 0.503, 0.06], [9.728, 0.717, 11.195]]}}, "structure_relaxed_by_dft": {"cubic_cell_side_angstrom": 11.406, "positions_angstrom": {"O": [[9.471, 2.0, 7.199], [10.68, 7.117, 6.231], [3.223, 7.049, 8.997], [3.656, 11.322, 10.105], [2.815, 1.996, 7.911], [3.453, 5.859, 4.472], [5.844, 11.364, 1.281], [4.52, 2.879, 0.716], [11.047, 8.376, 10.951], [8.369, 4.903, 0.939], [10.232, 9.878, 8.88], [6.248, 5.581, 5.489], [10.521, 8.789, 4.203], [0.145, 0.339, 7.191], [3.174, 4.973, 11.163], [1.053, 9.69, 2.78], [10.656, 10.859, 11.234], [5.301, 7.609, 4.488], [6.29, 11.114, 10.117], [7.159, 2.212, 8.46], [1.532, 8.014, 4.594], [5.772, 7.334, 9.535], [5.756, 5.204, 0.37], [8.32, 0.28, 0.499], [4.299, 6.995, 2.215], [11.323, 7.021, 8.738], [9.253, 9.306, 6.496], [8.361, 7.234, 5.135], [5.232, 11.022, 3.851], [1.055, 2.739, 9.795], [10.287, 4.028, 10.543], [4.717, 2.036, 3.28], [7.911, 8.758, 8.813], [3.807, 9.741, 2.152], [2.608, 10.908, 7.028], [0.777, 6.073, 11.016], [6.333, 7.937, 6.845], [9.476, 6.378, 10.479], [3.89, 1.22, 5.582], [7.745, 6.287, 7.722], [0.796, 9.033, 7.287], [0.519, 3.005, 7.259], [6.764, 2.085, 11.058], [1.552, 2.909, 4.03], [0.065, 1.096, 2.765], [1.331, 10.041, 9.808], [8.155, 11.209, 7.838], [3.528, 8.816, 10.818], [10.942, 1.811, 5.092], [6.825, 6.41, 2.496], [2.48, 4.533, 8.345], [6.221, 8.949, 2.405], [4.929, 0.477, 7.89], [4.229, 6.08, 6.864], [9.317, 1.233, 9.686], [4.735, 9.425, 8.662], [1.697, 6.538, 6.922], [3.894, 4.395, 2.563], [6.45, 3.757, 2.392], [5.196, 3.703, 9.722], [0.789, 10.409, 5.099], [10.66, 1.884, 0.367], [7.776, 4.29, 9.9], [1.949, 5.936, 1.996], [1.004, 3.786, 0.772], [2.717, 0.302, 3.345], [2.079, 10.838, 0.728]], "P": [[0.675, 9.122, 4.186], [0.475, 1.946, 3.865]], "Si": [[11.004, 6.908, 10.305], [5.685, 7.5, 2.901], [6.881, 5.088, 1.557], [4.602, 4.21, 11.167], [1.756, 5.209, 0.551], [2.649, 10.225, 10.745], [4.119, 0.789, 4.058], [7.228, 6.685, 6.18], [1.728, 3.098, 8.354], [2.919, 5.996, 7.795], [11.172, 9.781, 10.191], [9.679, 8.117, 5.482], [0.072, 3.074, 11.063], [8.955, 4.885, 10.824], [4.96, 10.944, 9.199], [4.914, 3.217, 2.263], [8.497, 1.313, 8.294], [1.087, 10.499, 6.72], [4.747, 6.296, 5.346], [3.557, 0.823, 7.104], [6.895, 7.583, 8.366], [5.325, 10.29, 2.398], [0.444, 7.445, 7.282], [2.388, 10.521, 2.274], [10.992, 1.801, 6.739], [8.881, 9.776, 8.007], [6.713, 3.079, 9.757], [4.306, 8.113, 9.541], [3.326, 5.857, 2.851], [6.772, 0.507, 0.06], [9.707, 0.729, 11.183]]}}, "run_times": ["melt and quench on the learned potential PET-MAD-S 1.6 (with VASP's single points, to correct its pressure), 6 runs (100 to 101 atoms): 3,804 to 4,743 s each on 4 vCPUs (AMD EPYC, Intel Xeon).", "r²SCAN+rVV10 relaxation in VASP, 6 runs (100 to 101 atoms): 264 to 509 s each on 16 vCPUs (AMD EPYC, Intel Xeon).", "r²SCAN response to a field in VASP, 4 runs (100 to 101 atoms): 1,006 to 1,829 s each on 16 vCPUs (AMD EPYC, Intel Xeon).", "r²SCAN response to a field in VASP (again, by damped steps, as the Born charges had missed their sum rule), 3 runs (100 to 101 atoms): 1,670 to 2,924 s each on 16 vCPUs (AMD EPYC).", "r²SCAN+rVV10 force constants in VASP, 4 runs (100 to 101 atoms): 435 to 717 s each on 16 vCPUs (AMD EPYC, Intel Xeon).", "r²SCAN+rVV10 elastic constants in VASP, 6 runs (100 to 101 atoms): 817 to 1,440 s each on 16 vCPUs (AMD EPYC).", "HSE06 levels in VASP, 4 runs (100 to 101 atoms): 117 to 159 s each on 16 vCPUs (AMD EPYC).", "r²SCAN optical spectrum in VASP, 4 runs (100 to 101 atoms): 419 to 1,061 s each on 16 vCPUs (AMD EPYC, Intel Xeon)."]}